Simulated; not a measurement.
{"formula": "Ca4YbO(BO3)3", "space_group": "Cm", "property": "effective masses", "method": {"name": "r²SCAN without spin–orbit coupling or phonons, as the bare bands' conductivity masses, averaged over each edge's carriers at 300 K", "program": "The DFT code and BoltzTraP2 26.3.1"}, "notes": ["A carrier's mass is the harmonic mean over directions.", "The distance to the next band is the least at one k-point, among the states within 0.1 eV of the edge.", "A density-of-states mass is that of one band with both spins which would hold as many carriers.", "Spin–orbit coupling on its heavy atoms can change the masses markedly.", "The moments are held in their order, which a real crystal may have lost at 300 K. Another order, even of nearly the same energy, can halve or double a heavy mass.", "Values are capped at 50 mₑ. A heavier mass is only rough, and the interpolation's noise can make it far too light.", "Coordinates of k are in the reciprocal axes of the conventional cell.", "The remaining notes are on the crystal's structure and ground state.", "r²SCAN binds trivalent Yb too weakly, by about 0.6 eV for each Yb atom beyond its usual error, and divalent YbCl₂ by 0.4, in our tests against measurement. It also puts Yb's filled 4f levels too high, which narrows the gap of a compound of divalent Yb or closes it.", "Beside the open 4f shell of trivalent Ce, Eu or Yb, the gap in r²SCAN usually opens at the 4f levels, and was 4 to 8 times too narrow in our tests on five oxides.", "With spin–orbit coupling a gap in r²SCAN is usually too narrow, so it needn't be nearer the real one than the gap without.", "r²SCAN can choose the wrong magnetic order, or give one to a crystal that really has none."], "caution": "Some of these results are doubtful; see the notes after them.", "structure": {"cell": {"a": 8.028, "b": 15.98, "c": 3.497, "beta": 101.17}, "sites": [["Ca", "4b", 0, 0.1117, 0], ["Ca", "4b", 0.1192, 0.3165, 0.3235], ["Yb", "2a", 0.3632, 0, 0.6778], ["B", "2a", 0.7288, 0, 0.3711], ["B", "4b", 0.3081, 0.1932, 0.7534], ["O", "2a", 0.1935, 0, 0.0979], ["O", "2a", 0.5534, 0, 0.275], ["O", "4b", 0.148, 0.1732, 0.5573], ["O", "4b", 0.3156, 0.4254, 0.4189], ["O", "4b", 0.332, 0.2677, 0.9527], ["O", "4b", 0.4432, 0.1396, 0.7468]], "relaxed_in": "r²SCAN", "starting_structure": "a calculated one from the Open Quantum Materials Database"}, "values": {"electron_mass_mₑ": "over 50", "electron_masses_by_direction_mₑ": {"along c": 18, "normal to the bc plane": "over 50", "along b": "over 50"}, "electron_density_of_states_mass_mₑ": 14, "effective_density_of_conduction_states_at_300_K_per_cm3": 1.3e+21, "conduction_bottom_at": "zone-boundary point k = (0, 1, 0.5)", "distance_to_the_next_conduction_band_of_its_spin_eV": 3.82, "distance_to_the_conduction_bottom_of_the_other_spin_eV": 3.88, "hole_mass_mₑ": 5.9, "hole_masses_by_direction_mₑ": {"along c": 2.0, "along b": "over 50", "normal to the bc plane": "over 50"}, "hole_density_of_states_mass_mₑ": 7.0, "effective_density_of_valence_states_at_300_K_per_cm3": 4.6e+20, "valence_top_at": "zone-boundary point k = (0, 1, 0)", "distance_to_the_next_valence_band_of_its_spin_eV": 0.21, "distance_to_the_valence_top_of_the_other_spin_eV": 0.38}, "ground_state": {"method": "r²SCAN", "program": "dft", "energy_above_hull_meV_per_atom": 9, "magnetic_order": "ferromagnetic", "kind_of_order_is_decided_in_this_method": false}, "notes_on_the_results": {"notes": ["Electrons, whose edge lies at the zone-boundary point k = (0, 1, 0.5): 17.6 mₑ along c, 980 normal to the bc plane and 2100 along b, with a harmonic mean of 52. Their density-of-states mass, that of one band with both spins which would hold as many carriers as all their valleys do, is 13.6 mₑ. At the edge's own wavevector, the next band of its spin lies 5.24 eV higher. Among the states within 0.1 eV of the edge, that vertical distance falls to about 3.82 eV. The other spin's edge lies about 3.88 eV higher.", "Holes, whose edge lies at the zone-boundary point k = (0, 1, 0): 1.96 mₑ along c, 5400 along b and 5600 normal to the bc plane, with a harmonic mean of 5.89. Their density-of-states mass, that of one band with both spins which would hold as many carriers as all their valleys do, is 6.95 mₑ. At the edge's own wavevector, the next band of its spin lies 0.30 eV lower. Among the states within 0.1 eV of the edge, that vertical distance falls to about 0.21 eV. The other spin's edge lies about 0.38 eV lower.", "HSE06 puts the valence top at Γ, so the holes' masses may differ from these.", "The gap of these bands, 0.88 eV, is well under HSE06's, 4.68, so their edges may be other states than the real ones, or have other shapes.", "The remaining notes are on the crystal's structure and ground state.", "The magnetic order is undecided, since the lowest states are too close to rank with confidence."], "on_the_method": {"known_error": "We have no test on magnets or on bands as narrow as its electrons' and holes', whose masses depend strongly on the functional, and whose real carriers often hop as small polarons."}}, "run_times": {"this_property": ["r²SCAN single point with band energies, 5 runs (18 atoms, 192 k-points, spin-polarised): from 2.2 min (bands at 172 k-points) to 3.4 min (bands at 262 k-points) on 16 vCPUs (AMD EPYC), summing to 14 min.", "BoltzTraP2, band interpolation and Boltzmann transport (18 atoms, 6 bands, 472 irreducible k-points): 7 s on 4 vCPUs (Intel Xeon).", "Together these used 3.7 vCPU-hours."]}}